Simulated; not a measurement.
{"formula": "Zr3N4", "space_group": "I-43d", "property": "Seebeck coefficient against doping and temperature", "of": {"carriers": "electrons"}, "method": {"name": "Boltzmann equation at a constant relaxation time, on r²SCAN's bands with spin–orbit coupling", "program": "The DFT code and BoltzTraP2 26.3.1", "known_error": "In our tests on 18 doped crystals with gaps under 1 eV in r²SCAN, it missed 76 measured coefficients by 24 μV/K in the median, and nine in ten by under 100."}, "notes": ["BoltzTraP2 interpolated the bands from 42 k-points that symmetry leaves distinct, and misses further points near the edges by about 1 meV.", "Each mass is that of one parabolic band with as many electrons and the same conductivity or Seebeck coefficient. Those are of the electrons alone, and count the undoped crystal's own among them.", "While one sign of carrier conducts, the coefficient depends on how the relaxation time changes with energy, and not on its length. The second set of values has scattering in proportion to the density of states, which in doped crystals missed measurements by more, nearly always falling short, and sometimes had the wrong sign.", "The highest power factor is sought among the dopings of 10¹⁷ to 10²¹ per cm³ that give the coefficient the carriers' own sign, and leave the Fermi level within 0.5 eV of the gap.", "Doping only moves the Fermi level in the static crystal's bands, which is crude at 10²¹ per cm³. Phonon drag and polarons are left out, and whether the crystal can be so doped or so heated isn't calculated.", "The remaining notes are on the crystal's structure and ground state.", "The measured crystal that matches it was made under high pressure, and may be only metastable at normal pressure.", "A real form can lie above another if it is made at high pressure or temperature. DFT can also misrank two forms, as r²SCAN puts rutile above anatase, and hcp Co above bcc."], "caution": "Some of these results are doubtful; see the notes after them.", "values": {"net_doping_per_cm3": [1e+18, 1e+19, 1e+20, 1e+21], "seebeck_coefficient_microvolt_per_K": {"300 K": [-440, -246, -89, -23], "600 K": [-531, -335, -154, -46], "900 K": [-540, -389, -202, -69]}, "seebeck_coefficient_with_scattering_by_density_of_states_microvolt_per_K": {"300 K": [-388, -199, -57, -7], "600 K": [-478, -283, -109, -14], "900 K": [-514, -333, -148, -23]}, "conductivity_over_relaxation_time_1e18_per_ohm_m_s": {"300 K": [0.066, 0.65, 6.2, 47], "600 K": [0.062, 0.62, 6.0, 46], "900 K": [0.064, 0.59, 5.7, 45]}, "undoped_seebeck_coefficient_microvolt_per_K": {"600 K": -284, "900 K": -183}, "undoped_seebeck_coefficient_with_scattering_by_density_of_states_microvolt_per_K": {"600 K": -661, "900 K": -467}, "undoped_conductivity_over_relaxation_time_1e18_per_ohm_m_s": {"600 K": 0.0005, "900 K": 0.022}, "undoped_carriers_of_each_sign_per_cm3": {"600 K": 5300000000000000.0, "900 K": 2.5e+17}, "fermi_level_above_the_conduction_band_bottom_eV": {"300 K": [-0.07, 0.0, 0.11, 0.46], "600 K": [-0.19, -0.07, 0.09, 0.45], "900 K": [-0.33, -0.15, 0.05, 0.44]}, "conductivity_mass_in_electron_masses": {"300 K": [0.43, 0.43, 0.46, 0.6], "600 K": [0.45, 0.45, 0.47, 0.61], "900 K": [0.48, 0.48, 0.5, 0.62]}, "seebeck_mass_in_electron_masses": {"300 K": [0.66, 0.66, 0.67, 0.76], "600 K": [0.67, 0.67, 0.68, 0.77], "900 K": [0.69, 0.69, 0.7, 0.79]}, "highest_power_factor_over_relaxation_time_1e10_W_per_m_K2_s": {"300 K": 5.2, "600 K": 14, "900 K": 26}, "doping_at_that_power_factor_per_cm3": {"300 K": 4e+19, "600 K": 1e+20, "900 K": 3e+20}, "seebeck_coefficient_at_that_power_factor_microvolt_per_K": {"300 K": -135, "600 K": -136, "900 K": -137}, "gap_of_these_bands_eV": 0.98}, "structure": {"cell": {"a": 6.776}, "sites": [["Zr", "12a", 0.375, 0, 0.25], ["N", "16c", 0.0647, 0.0647, 0.0647]], "relaxed_in": "r²SCAN", "starting_structure": "a measured one from the Crystallography Open Database"}, "ground_state": {"method": "r²SCAN", "program": "dft", "energy_above_hull_meV_per_atom": 61, "magnetic_order": "none"}, "notes_on_the_results": {"notes": ["The undoped crystal's own electrons and holes change the coefficient by 10 μV/K or more up to 10¹⁸ per cm³ at 900 K, and the second set's often at heavier doping and lower temperature too. Those values hang on the gap, and on giving electrons and holes the same relaxation time. r²SCAN usually makes a gap too narrow. HSE06 gives these bands a gap of 1.53 eV.", "The bands have a gap of 0.98 eV, against a gap of 1.01 eV without spin–orbit coupling.", "Within 0.3 eV of their bottom, the conduction bands have minima at Γ (one valley, shared by 2 bands).", "The undoped values hang on the gap, and the coefficient above all on the assumption that electrons and holes have the same relaxation time. At 600 K they hold only for a perfect crystal, since a real one's defects can outnumber so few carriers. At 300 K the gap is too wide for the sums to give them.", "The remaining notes are on the crystal's structure and ground state.", "The crystal lies 61 meV per atom above another structure of this formula, one from the Materials Project in space group Pnma.", "At its size, the gap in r²SCAN is typically 20 to 40% too narrow, by our tests, and can be under half the real one."]}, "run_times": {"this_property": ["r²SCAN+SOC single point with band energies, 3 runs (14 atoms, 4×4×4 k-mesh): from 9 s (bands at 11 k-points) to 14 s (bands at 31 k-points) on 16 vCPUs (AMD EPYC), summing to 35 s.", "BoltzTraP2, band interpolation and Boltzmann transport (14 atoms, 18 bands, 42 irreducible k-points): 7 s on 4 vCPUs (AMD EPYC).", "BoltzTraP2, band interpolation and search for valleys (14 atoms, 18 bands, 42 irreducible k-points): 4 s on 4 vCPUs (AMD EPYC).", "Together these used 10 vCPU-minutes."]}}